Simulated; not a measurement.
{"formula": "Ca3Sc2Si3O12", "space_group": "Ia-3d", "property": "orbital make-up of the electronic states", "method": {"name": "r²SCAN, with Löwdin's projections of the states", "program": "our DFT code", "known_error": "In our tests on 61 crystals, our DFT code and VASP agreed within 0.05 eV on a centre and 1 point on a share nine times in ten, but another choice of orbitals often changes a share by 10 to 60% of itself, and typically moves a centre by 0.1 eV, or by 0.3 for an early metal's d and 0.7 for a metal's p."}, "notes": ["Our DFT code projects the states on free atoms' orbitals, made orthogonal by Löwdin's method, and our own script averages over energy, so counts and shares are approximate.", "A shell's centre is the mean energy of the middle 80% of its filled states, over all its element's atoms, and its marks are the means around their 10% and 90% points. Its count includes its share of the bonds, so a formally empty shell has one too.", "What a shell has below the lowest energy that is counted, as in the 2s bands of N, O and F, is left out, so its count can be short.", "Energies are from the valence-band top, and states are counted down to −12 eV. A shell may have gaps between its marks, so its centre is a mean and needn't be a level. Weight in a distant band can pull a mark far out, and the centre too.", "The shares of the highest filled and the lowest empty state are means over any states that are degenerate with them. Those within 0.3 eV can differ, since a flatter band nearby can outweigh that state.", "The rest of the states lies in shells that aren't named, such as most elements' outer s, or in no orbital, as between the atoms. Most metals' empty p shells aren't projected on, so their neighbours' counts and shares take in part of that weight.", "The empty d shell of Ca is projected on for the shares, and not for the counts.", "The d shells of Ca and Sc are wide enough to take in part of the neighbours' states, so their weight in the filled states can be too high.", "The remaining notes are on the crystal's structure and ground state.", "The gap in r²SCAN is typically 20 to 30% too narrow, by our tests."], "values": {"filled_shells": {"Sc 3d": {"electrons_per_atom": 1.2, "centre_eV": -2.71, "lower_mark_eV": -4.9, "upper_mark_eV": -0.8}, "Si 3p": {"electrons_per_atom": 0.9, "centre_eV": -3.81, "lower_mark_eV": -4.4, "upper_mark_eV": -2.3}, "O 2p": {"electrons_per_atom": 5.2, "centre_eV": -2.12, "lower_mark_eV": -4.6, "upper_mark_eV": -0.4}}, "shares_within_0.3_eV_of_the_valence_band_top_percent": {"O 2p": 96, "Ca 3d": 2, "Sc 3d": 1, "the rest": 1}, "shares_within_0.3_eV_of_the_conduction_band_bottom_percent": {"Sc 3d": 45, "Ca 3d": 29, "O 2p": 6, "the rest": 19}, "shares_of_the_highest_filled_state_percent": {"O 2p": 98, "Ca 3d": 1, "the rest": 1}, "shares_of_the_lowest_empty_state_percent": {"Sc 3d": 41, "Ca 3d": 31, "O 2p": 5, "the rest": 24}}, "structure": {"cell": {"a": 12.242}, "sites": [["Ca", "24c", 0.125, 0, 0.25], ["Sc", "16a", 0, 0, 0], ["Si", "24d", 0.375, 0, 0.25], ["O", "96h", 0.0402, 0.0504, 0.6586]], "relaxed_in": "r²SCAN", "starting_structure": "a measured one from the Crystallography Open Database"}, "ground_state": {"method": "r²SCAN", "program": "our DFT code", "energy_above_hull_meV_per_atom": 0, "magnetic_order": "none"}, "run_times": {"this_property": ["Our DFT code, r²SCAN single point with density of states, 2 runs (80 atoms, 3×3×3 k-mesh, 7×7×7 k-mesh for the density of states): 1.7 to 1.9 min each on 16 vCPUs (AMD EPYC).", "Of these, the runs added for the analysis of the shells (methods run: r²SCAN) used 28 vCPU-minutes.", "Of these, the runs added for the analysis of the band edges (methods run: r²SCAN) used 30 vCPU-minutes.", "A calculation may also rest on runs that weren't added for it."]}}